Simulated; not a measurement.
{"formula": "Zn4MnTe4Se", "space_group": "I-4", "property": "electric field gradients and quadrupole couplings", "method": {"name": "r²SCAN+rVV10", "program": "dft", "known_error": "In our tests on 74 crystals, none a known magnet or with a U, 83 quadrupole couplings lay typically 10% from the measured ones, but small ones can be far off, and in four salts with nearly degenerate d orbitals Fe's Mössbauer splittings were mostly 1.6 to 3 times too large."}, "notes": ["The gradients are for atoms at rest. Vzz is the tensor's principal value of largest size. A coupling is the size of eQVzz/h, for the isotope's tabulated quadrupole moment Q (Stone, IAEA, INDC(NDS)-0833, 2021).", "Spin–orbit coupling is left out, which can move the gradients at and beside Te. In our tests it moved some heavy elements' by next to nothing, and Bi's in Bi₂Se₃ by over half.", "The gradients are those of the magnetic state, whose order, uneven filling of the orbitals or slight distortion can give a site a gradient or an asymmetry that the structure's symmetry forbids. Where it makes a site's atoms differ, the largest is given. An NQR line leaves out the hyperfine field of that order, which would split it.", "The remaining notes are on the crystal's structure and ground state.", "Without a U, the gap in r²SCAN+rVV10 of a compound with moments on an open d shell can be several times too narrow.", "With spin–orbit coupling a gap in r²SCAN+rVV10 is usually too narrow, so it needn't be nearer the real one than the gap without.", "r²SCAN+rVV10 can choose the wrong magnetic order, or give one to a crystal that really has none."], "caution": "The crystal's structure or ground state is in some doubt; see the notes after the results.", "values": {"sites": {"Zn": {"Vzz_1e21_V_per_m2": -0.74, "asymmetry": 0.4, "isotope": "67Zn", "quadrupole_coupling_size_MHz": 2.2, "highest_NQR_line_MHz": 0.64}, "Mn": {"Vzz_1e21_V_per_m2": -0.127, "asymmetry": 0.0, "Vzz_axis": "along c", "isotope": "55Mn", "quadrupole_coupling_size_MHz": 1.01, "highest_NQR_line_MHz": 0.303}, "Te": {"Vzz_1e21_V_per_m2": -10.6, "asymmetry": 0.28}, "Se": {"Vzz_1e21_V_per_m2": -0.6, "asymmetry": 0.0}}}, "structure": {"cell": {"a": 9.534, "c": 6.04}, "sites": [["Zn", "8g", 0.0953, 0.3108, 0.4849], ["Mn", "2a", 0, 0, 0], ["Te", "8g", 0.1028, 0.7927, 0.7426], ["Se", "2c", 0, 0.5, 0.25]], "relaxed_in": "r²SCAN+rVV10", "starting_structure": "a calculated one, made by putting other elements into a structure from the Materials Project or the Crystallography Open Database and relaxing it with the learned potential PET-OMat"}, "ground_state": {"method": "r²SCAN+rVV10", "program": "dft", "energy_above_hull_meV_per_atom": 38, "magnetic_order": "antiferromagnetic"}, "notes_on_the_results": {"notes": ["By Löwdin's projections, Mn's d orbitals hold 5.37 electrons, and dxy + dx²−y² − (dxz + dyz)/2 − dz² is 0.00, with z along the axis of Vzz. These counts move charge from anions to cations, so they compare only between sites with like neighbours, and to about 0.03 electron. A positive imbalance makes Vzz more positive, but uneven p orbitals, which aren't counted, often outweigh it.", "The remaining notes are on the crystal's structure and ground state.", "The ground state's band edges weren't searched for again with spin–orbit coupling, so its gap with that may be too wide."]}, "run_times": {"this_property": ["r²SCAN+rVV10 single point with electric field gradients (20 atoms, 80 k-points, spin-polarised): 37 s on 16 vCPUs (AMD EPYC).", "r²SCAN+rVV10 single point (20 atoms, 80 k-points, spin-polarised): 71 s on 16 vCPUs (AMD EPYC).", "Together these used 29 vCPU-minutes."]}}